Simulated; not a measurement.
{"formula": "LiCoAs", "space_group": "P4/nmm", "property": "Bader charges", "method": {"name": "r²SCAN, with Bader's analysis of the density", "program": "our DFT code", "known_error": "In our tests on over 100 crystals, our DFT code's and VASP's mean charges of an element differed by 0.01 e in the median, and by about 0.3 e at most, in perchlorates, where our DFT code's match a calculation with all the electrons."}, "notes": ["A Bader charge is not an oxidation state: in a salt it's usually smaller, and in an alloy it also counts how the atoms share the space.", "Our own script averages the atoms' charges, and gives any maximum of the density on a bond between two like atoms of a non-metal or metalloid to those atoms.", "Electrons between the atoms, as in an electride, count as an atom's unless the density has a maximum there.", "The remaining notes are on the crystal's structure and ground state.", "r²SCAN can give a metal moments that are too large, or that the real one lacks, and can choose the wrong order."], "caution": "The crystal's structure or ground state is in some doubt; see the notes after the results.", "structure": {"origin_choice": 2, "cell": {"a": 3.782, "c": 6.019}, "sites": [["Li", "2c", 0.25, 0.25, 0.3297], ["Co", "2a", 0.75, 0.25, 0], ["As", "2c", 0.25, 0.25, 0.7755]], "relaxed_in": "r²SCAN", "starting_structure": "a calculated one from the Materials Project"}, "values": {"mean_charges_e": {"Li": 0.87, "Co": 0.01, "As": -0.88}, "mean_basin_volumes_Å3": {"Li": 3.6, "Co": 12.6, "As": 26.8}}, "ground_state": {"method": "r²SCAN", "program": "our DFT code", "energy_above_hull_meV_per_atom": 0, "magnetic_order": "antiferromagnetic"}, "notes_on_the_results": {"notes": ["The remaining notes are on the crystal's structure and ground state.", "In its magnetic order, a distortion strains the crystal by up to 1.2%, which is averaged out in the structure that is given."]}, "run_times": {"this_property": ["Our DFT code, r²SCAN single point with Bader charges (12 atoms, 600 k-points, spin-polarised): 31 s on 16 vCPUs (AMD EPYC)."]}}